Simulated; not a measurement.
{"formula": "CrHf2S4", "space_group": "C2/m", "property": "plasma frequency and Fermi velocity", "method": {"name": "r²SCAN", "program": "The DFT code and BoltzTraP2 26.3.1", "known_error": "In our tests on 28 metals, its plasma frequencies missed the measured ones by 13% in the median and were mostly too high, most of all in the magnets Fe and FeSn, at 1.7 and 2.6 times the measured."}, "notes": ["BoltzTraP2 interpolated the bands from 218 irreducible k-points. The sums over the Fermi surface are at 300 K, without spin–orbit coupling. The plasma frequency is Drude's, unscreened. All electrons are taken to have one mean free path λ, which isn't calculated. Correlations that make electrons heavier are left out.", "These are the figures of the magnetic order that is given, and can change much with that order.", "The remaining notes are on the crystal's structure and ground state.", "Without a U, r²SCAN can turn an insulating sulfide or selenide with moments into a metal, as r²SCAN did GaV₄S₈ in our tests, though most such metals had no gap in HSE06 either.", "r²SCAN can give a metal moments that are too large, or that the real one lacks, and can choose the wrong order.", "r²SCAN puts the magnetic metals Cr, Fe and Co too low in energy beside many of their compounds, so this crystal's energy above the hull may be too high."], "structure": {"cell": {"a": 13.626, "b": 3.556, "c": 6.157, "beta": 116.59}, "sites": [["Cr", "2a", 0, 0, 0], ["Hf", "4i", 0.2575, 0, 0.2537], ["S", "4i", 0.1223, 0, 0.7983], ["S", "4i", 0.3738, 0, 0.7131]], "relaxed_in": "r²SCAN", "starting_structure": "a guess, made by putting other elements into a known structure and scaling its cell"}, "values": {"plasma_frequency_eV": 2.62, "rms_fermi_velocity_1e5_m_per_s": 4.09, "resistivity_times_mean_free_path_1e-16_ohm_m2": 31.8, "lowest_plasma_frequency_eV": 1.51, "highest_plasma_frequency_eV": 3.12, "resistivity_times_mean_free_path_along_best_axis_1e-16_ohm_m2": 24.6, "resistivity_times_mean_free_path_along_worst_axis_1e-16_ohm_m2": 70.0}, "ground_state": {"method": "r²SCAN", "program": "dft", "energy_above_hull_meV_per_atom": 27, "magnetic_order": "antiferromagnetic"}, "notes_on_the_results": {"notes": ["The plasma frequency is 3.12 eV at 2° from c, 2.93 along b and 1.51 at 2° from the normal to the bc plane, with a root mean square of 2.62. On their own k-mesh, these sums have 0.30 states per eV and atom at the Fermi level.", "The resistivity times λ is 24.6 × 10⁻¹⁶ Ω m² along b, 25.4 at 3° from c and 70.0 at 3° from the normal to the bc plane, with a harmonic mean of 31.8."]}, "run_times": {"this_property": ["r²SCAN single point with band energies, 3 runs (14 atoms, 324 k-points, spin-polarised): from 29 s (bands at 86 k-points) to 49 s (bands at 320 k-points) on 16 vCPUs (AMD EPYC), summing to 1.9 min.", "BoltzTraP2, band interpolation and Boltzmann transport, 2 runs (14 atoms, 10 bands): 6 s (86 irreducible k-points) and 6 s (218 irreducible k-points) on 4 vCPUs (AMD EPYC).", "Together these used 31 vCPU-minutes."]}}